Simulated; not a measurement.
{"material": "amorphous B₀.₉Nb₀.₁O₁.₆ on 4H-SiC", "family": "amorphous insulators on GaN and silicon carbide", "design": {"channel": "4H-SiC", "host": "B", "guest": "Nb", "share": 0.1, "nitrogen": 0}, "what": "band alignment of amorphous B₀.₉Nb₀.₁O₁.₆ on 4H-SiC(0001)", "method": "The line-up is the mean of 10 stacks in r²SCAN, and the insulator's edges are the median of 6 vibrating cells in dielectric-dependent PBE0. All were quenched with the learned potential PET-MAD. The channel's edges are HSE06's, with spin–orbit coupling. The code is our DFT code, but for the channel's lattice and spin–orbit shift and the permittivity, which are VASP's. The interfaces are abrupt, with no interlayer. A stack has a gap if r²SCAN gives it over 0.3 eV at its one k-point. The others are averaged in, and the barriers are unsound if they are the majority. The optical permittivity is from r²SCAN in VASP.", "check_against_measurements": {"summary": "Barriers for holes were compared with 18 photoemission values from three groups, mostly of simple oxides on GaN. A change of insulator within one group's values was 0.63 eV off, against 1.03 eV for predicting no change, but among the metal oxides alone it was hardly better than predicting no change. Barriers for electrons failed the same check (1.6 eV off, no better than no change), and oxynitrides, the interface's own dipole and the other properties are unchecked.", "properties": {"barrier for holes": {"bar": "missed, with an error in a change of 0.63 eV, where 0.5 was allowed and predicting no change gives 1.03", "least_change_taken_as_resolved": "0.65 eV"}}, "failed": {"barrier for electrons": "an error in a change of 1.63 eV, against a bar of 0.50 and 1.60 for predicting no change"}}, "known_limit": "Against 12 measured cases on GaN and SiC, ten of this method's conduction edges were within about 0.8 eV, as often high as low. MgO's was about 3 eV too low, and that of an oxide of Al and Ti 1.5 eV too high. So a change in the barrier for electrons between insulators was no better than predicting none.", "caveats": ["By our own rule, a cell is partly crystallised if its cations' strongest Bragg peak is over half a perfect crystal's. Glassy ones have 0.15 to 0.4 of it, and some lie between.", "The hybrid's gaps of these glasses can miss those of real films by about 2 eV either way. Silica's is 9.9 eV against a measured 8.9 (Afanas'ev and Stesmans, 2000), and MgO's barriers on GaN are 2.3 eV for holes and 0.1 for electrons, against a measured 1.2 and 2.8 (Supardan and colleagues, 2019)."], "percent_of_stacks_with_a_gap": 100.0, "channel_gap_ev": 3.137, "values": {"electron_barrier_ev": 1.331, "hole_barrier_ev": 3.495, "insulator_gap_ev": 7.964, "density_g_cm3": 1.904, "optical_permittivity": 2.176}, "standard_errors_of_sampling": {"electron_barrier_ev": 0.287, "hole_barrier_ev": 0.137, "insulator_gap_ev": 0.261, "density_g_cm3": 0.044, "optical_permittivity": 0.036}, "partly_crystallised_but_counted_with_the_rest": {"stacks": "0 of 10", "cells_of_the_glass": "0 of 6"}, "definitions": "The barrier for holes is the channel's valence edge less the insulator's, and that for electrons is the insulator's conduction edge less the channel's. By our own rule, the glass's valence edge passes over one filled level for every 20 anions, which in oxides usually puts it 0.2 to 0.7 eV under the highest, and with nitrogen can put it further. Its conduction edge passes over up to as many empty levels that are spread over fewer than ten atoms.", "run_times": ["r²SCAN and HSE06 on the channel's crystal in our DFT code (8 atoms): 8 s on 16 vCPUs (Intel Xeon).", "melt, quench and vibrations of the glass with PET-MAD, 6 runs (130 atoms): 2,353 to 3,696 s each on 4 vCPUs (AMD EPYC).", "r²SCAN relaxation of the glass in our DFT code, 6 runs (130 atoms): 389 to 1,082 s each on 16 vCPUs (AMD EPYC, Intel Xeon).", "levels of the glass in our DFT code, once with HSE06 and twice with dielectric-dependent PBE0, 6 runs (130 atoms): 243 to 851 s each on 16 vCPUs (AMD EPYC, Intel Xeon).", "melt and quench of the insulator on the channel with PET-MAD, 10 runs (300 atoms): 945 to 2,465 s each on 16 vCPUs (AMD EPYC).", "r²SCAN relaxation of the stack in our DFT code, 10 runs (396 atoms): 237 to 550 s each on 16 vCPUs (AMD EPYC, Intel Xeon)."]}